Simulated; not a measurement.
{"formula": "La3Zn2Si3", "space_group": "Cmcm", "property": "relaxed structure and formation energy", "method": {"name": "r²SCAN", "program": "dft", "known_error": "On alloys and other crystals with few anions or none in our tests, it missed measured formation enthalpies by 0.05 eV per atom and volumes by 1.5% on average. Its competing phases and elements may have used any of our builds. Put on one zero, their energies agreed within 0.13 meV per atom in nine of ten, but about one magnetic run in fifty ended in another state."}, "notes": ["A learned potential took the relaxation's first steps, and DFT finished it. No distortion of lower symmetry was looked for, except any that an order of spins or orbitals brings, so the crystal may be unstable against one.", "The hull is built from a list of measured and predicted phases of these elements, in the same method. Most of those were relaxed by a learned potential and then loosely by DFT, which in a few left the potential's cell as it was.", "The states at the Fermi level are averaged over about 0.1 eV.", "A label such as La1 counts that element's sites, in the structure's order.", "The formation energy is relative to double hcp La, hcp Zn and diamond Si.", "Our list of phases has no other structure of this formula, so none was compared."], "structure": {"cell": {"a": 4.231, "b": 11.308, "c": 15.64}, "sites": [["La", "4c", 0, 0.0457, 0.25], ["La", "8f", 0, 0.3494, 0.0942], ["Zn", "8f", 0, 0.3613, 0.6167], ["Si", "4c", 0, 0.7647, 0.25], ["Si", "8f", 0, 0.0711, 0.0546]], "relaxed_in": "r²SCAN", "before_relaxation": {"source": "a calculated one from the Alexandria database", "space_group": "Cmcm", "cell": {"a": 4.243, "b": 11.279, "c": 15.614}, "sites": [["La", "4c", 0, 0.0498, 0.25], ["La", "8f", 0, 0.3526, 0.0947], ["Zn", "8f", 0, 0.3569, 0.6166], ["Si", "4c", 0, 0.7715, 0.25], ["Si", "8f", 0, 0.0723, 0.0543]]}}, "values": {"formation_energy_eV_per_atom": -0.67, "energy_above_hull_meV_per_atom": 75, "cohesive_energy_eV_per_atom": 4.26, "band_gap_eV": 0.0, "states_at_fermi_level_per_eV_per_atom": 0.69, "unenhanced_sommerfeld_coefficient_mJ_per_K2_per_mol_of_atoms": 1.62, "density_g_per_cm3": 5.61, "volume_Å3_per_atom": 23.38, "magnetic_order": "none", "dimensions_of_bonding": 3, "is_polar": false, "nearest_neighbours_Å": {"Si–Si": 2.35, "Zn–Si": 2.45, "La–Si": 3.07, "La–Zn": 3.15}, "neighbours": {"La1": "5 Si (2 at 3.07, 1 at 3.18 and 2 at 3.26 Å), 4 Zn at 3.15 Å and 4 La at 3.92 Å", "La2": "4 Zn (2 at 3.21, 1 at 3.29 and 1 at 3.30 Å), 7 Si at 3.21 to 3.37 Å and 2 La at 3.92 Å", "Zn": "3 Si (2 at 2.45 and 1 at 2.52 Å) and 6 La at 3.15 to 3.30 Å", "Si1": "2 Zn at 2.52 Å (111° apart) and 7 La (1 at 3.18, 2 at 3.26 and 4 at 3.37 Å)", "Si2": "1 Si at 2.35 Å, 2 Zn at 2.45 Å and 6 La at 3.07 to 3.34 Å"}, "lowest_mixture_of_other_formulas": [{"formula": "LaZnSi", "space_group": "P6_3/mmc", "share_of_atoms": 0.75, "formation_energy_eV_per_atom": -0.723, "structure_is_by_analogy": true}, {"formula": "LaSi", "space_group": "Cmcm", "share_of_atoms": 0.25, "formation_energy_eV_per_atom": -0.809, "structure_is_from": "the Materials Project"}], "energy_above_that_mixture_meV_per_atom": 75}, "notes_on_the_results": {"notes": ["No lower state came from starting with parallel spins."]}, "run_times": {"relaxation_and_ground_state": ["The learned potential PET-MAD, first guess at the structure, which DFT may not use (16 atoms): 11 s on 4 vCPUs (Intel Xeon).", "r²SCAN single point, 2 runs (16 atoms): 16 s (120 k-points, light settings) and 29 s (24 k-points, spin-polarised) on 4 vCPUs (AMD EPYC).", "r²SCAN single point, 3 runs (16 atoms): from 11 s (288 k-points) to 15 s (120 k-points, spin-polarised, light settings) on 16 vCPUs (AMD EPYC), summing to 40 s.", "r²SCAN relaxation (16 atoms, 120 k-points, 5 steps): 16 s on 16 vCPUs (AMD EPYC).", "r²SCAN single point with band energies (16 atoms, 180 k-points, bands at 130 k-points): 18 s on 16 vCPUs (AMD EPYC).", "Together these used 23 vCPU-minutes."]}}